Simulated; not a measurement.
{"formula": "Ba2InSn", "space_group": "P2_1/m", "property": "orbital make-up of the electronic states", "method": {"name": "r²SCAN, with Löwdin's projections of the states", "program": "our DFT code", "known_error": "In our tests on 61 crystals, our DFT code and VASP agreed within 0.05 eV on a centre and 1 point on a share nine times in ten, but another choice of orbitals often changes a share by 10 to 60% of itself, and typically moves a centre by 0.1 eV, or by 0.3 for an early metal's d and 0.7 for a metal's p."}, "notes": ["Our DFT code projects the states on free atoms' orbitals, made orthogonal by Löwdin's method, and our own script averages over energy, so counts and shares are approximate.", "A shell's centre is the mean energy of the middle 80% of its filled states, over all its element's atoms, and its marks are the means around their 10% and 90% points. Its count includes its share of the bonds, so a formally empty shell has one too.", "Energies are from the valence-band top, and states are counted down to −17 eV. A shell may have gaps between its marks, so its centre is a mean and needn't be a level. Weight in a distant band can pull a mark far out, and the centre too.", "The shares of the highest filled and the lowest empty state are means over any states that are degenerate with them. Those within 0.3 eV can differ, since a flatter band nearby can outweigh that state.", "The rest of the states lies in shells that aren't named, such as most elements' outer s, or in no orbital, as between the atoms. Most metals' empty p shells aren't projected on, so their neighbours' counts and shares take in part of that weight.", "The empty d shell of Ba is projected on for the shares, and not for the counts.", "The d shell of Ba is wide enough to take in part of the neighbours' states, so its weight in the filled states can be too high.", "These states are calculated without spin–orbit coupling, which would split Ba 5p, In 5p and Sn 5p.", "The remaining notes are on the crystal's structure and ground state.", "r²SCAN can choose the wrong magnetic order, or give one to a crystal that really has none."], "caution": "The crystal's structure or ground state is in some doubt; see the notes after the results.", "values": {"filled_shells": {"Ba 5p": {"electrons_per_atom": 6.0, "centre_eV": -14.02, "lower_mark_eV": -14.2, "upper_mark_eV": -13.9}, "In 5s": {"electrons_per_atom": 1.5, "centre_eV": -4.93, "lower_mark_eV": -7.3, "upper_mark_eV": -2.6}, "In 5p": {"electrons_per_atom": 2.7, "centre_eV": -1.32, "lower_mark_eV": -6.4, "upper_mark_eV": -0.2}, "Sn 5s": {"electrons_per_atom": 1.6, "centre_eV": -6.64, "lower_mark_eV": -7.5, "upper_mark_eV": -4.0}, "Sn 5p": {"electrons_per_atom": 3.7, "centre_eV": -1.26, "lower_mark_eV": -4.1, "upper_mark_eV": -0.4}}, "shares_within_0.3_eV_of_the_valence_band_top_percent": {"Ba 5d": 39, "In 5p": 32, "Sn 5p": 22, "In 5s": 1, "the rest": 5}, "shares_within_0.3_eV_of_the_conduction_band_bottom_percent": {"Ba 5d": 52, "In 5p": 34, "Sn 5p": 7, "In 5s": 1, "Sn 5s": 1, "the rest": 6}, "shares_of_the_highest_filled_state_percent": {"Ba 5d": 52, "In 5p": 21, "Sn 5p": 21, "In 5s": 2, "Sn 5s": 1, "the rest": 3}, "shares_of_the_lowest_empty_state_percent": {"Ba 5d": 47, "In 5p": 45, "Sn 5p": 1, "the rest": 6}}, "structure": {"cell": {"a": 7.024, "b": 4.8, "c": 10.197, "beta": 107.7}, "sites": [["Ba", "2e", 0.2026, 0.25, 0.43], ["Ba", "2e", 0.7104, 0.25, 0.9314], ["In", "2e", 0.6434, 0.25, 0.2849], ["Sn", "2e", 0.1462, 0.25, 0.7853]], "relaxed_in": "r²SCAN", "starting_structure": "a calculated one from the Alexandria database"}, "ground_state": {"method": "r²SCAN", "program": "our DFT code", "energy_above_hull_meV_per_atom": 17, "magnetic_order": "antiferromagnetic"}, "notes_on_the_results": {"notes": ["The highest energy at which Ba 5p holds most of the states is −13.83 eV, and the next band begins 6.00 eV above that.", "The remaining notes are on the crystal's structure and ground state.", "In r²SCAN, a gap as narrow as this crystal's is often half the real one, or less."]}, "run_times": {"this_property": ["Our DFT code, r²SCAN single point with density of states, 2 runs (8 atoms, 90 k-points, 648-point k-mesh for the density of states, spin-polarised): 2.1 to 2.6 min each on 16 vCPUs (AMD EPYC).", "Of these, the runs added for the analysis of the shells (methods run: r²SCAN) used 34 vCPU-minutes.", "Of these, the runs added for the analysis of the band edges (methods run: r²SCAN) used 42 vCPU-minutes.", "A calculation may also rest on runs that weren't added for it."]}}